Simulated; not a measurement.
{"fragment": "CH3C(O)NCH2", "formula": "C3H5NO", "face": "Ru(0001)", "about": "Part of a network of reactions for the thermal atomic layer deposition of Ru on itself. The slab was cut from the crystal at rev-vdW-DF2's lattice (a = 2.711, c = 4.276 Å), and is 6.4 Å thick, with its lowest 50% of atoms held. In rev-vdW-DF2's tests of this slab with Cl, CO and an adatom, a finer k-mesh than the energies' moved an energy of adsorption by up to 0.01 eV (0.5%), a wider cell (where the site was the same) by 0.01 eV (0.6%), and more held layers by 0.07 eV (3.3%), where the percentages are of those energies' mean size.", "method": "Plane-wave PAW DFT. rev-vdW-DF2 made the structures and vibrations, from starts that learned potentials proposed, and r²SCAN+rVV10, optB88-vdW and RPBE are single points on those structures. optB88-vdW is close kin to rev-vdW-DF2, so their agreement shows little, and RPBE has no dispersion, so it binds large fragments too weakly. A star marks what is adsorbed. Each fragment is alone in its cell on a clean face, where a film that grows is crowded and rough. Energies are electronic, with no zero-point energy unless they say so. The slab is Ru64, with its lowest 32 atoms held, in a cell of 1.02 nm² by 25 Å, with a dipole correction. Its k-mesh is 2×2 shifted for structures and 3×3 shifted for energies, which are extrapolated from a Gaussian smearing of 0.2 eV. Each energy had a search for lower electronic states. rev-vdW-DF2's also tested for a magnet, and the other methods have spin only where it found one. Free molecules and solids were relaxed in rev-vdW-DF2 too, in cells and meshes of their own, and each method has one cutoff for them and the slab. Atoms count as bonded within 1.22 times the sum of their covalent radii plus 0.1 Å, and hollows of different stacking aren't told apart. Wavenumbers are with the slab held still, so by the reduced mass the stretch of a bond to one of its atoms is too low, by up to about half where that atom is much the lighter.", "search": "The learned potential PET-MAD relaxed 64 starts, which were made by docking it at random sites. It then tried 32 changes to the lowest. Another learned potential relaxed 96 more starts. DFT relaxed 2 of the proposed structures.", "known_errors": ["Against 9 binding energies of H, O and small molecules on Ru, Rh and Ir, derived from measurements, the mean absolute error was 0.33 eV (29% of the mean size) in rev-vdW-DF2, 0.49 (43%) in r²SCAN+rVV10, 0.33 (29%) in optB88-vdW and 0.29 (25%) in RPBE. In rev-vdW-DF2, all of them were too strong. RPBE's error is mostly that of NH₃ and two alkanes, which it binds too weakly or not at all. In rev-vdW-DF2, 7 differences between them of over 0.2 eV (0.61 on average) were 25% off, and 100% had the right sign. So rev-vdW-DF2 missed our pass mark (0.2 eV and 25%, with differences under 50% off and 85% right in sign). Trends between faces are barely tested. No measured case had a halogen, a precursor or a large ligand, or was on Mo or a compound.", "A random 75 early fragments were searched again, about three times as hard and from another seed. In rev-vdW-DF2 that found a state over 0.1 eV lower (3% of a mean formation energy) in 6 of them, by at most 0.8 eV. The larger ones among them had had about 50 to 65 starts on PET-MAD, where later ones have 112."], "adsorption_energy_eV": {"reaction": "CH3C(O)NCH2(g) → CH3C(O)NCH2*", "rev-vdW-DF2": -2.92, "r²SCAN+rVV10": -3.27, "optB88-vdW": -2.87, "RPBE": -1.54, "range": "1.73 eV, 65% of their mean size (0.40 eV without RPBE)", "signs": "agree"}, "formation_energy_eV": {"reaction": "3 CH4(g) + NH3(g) + H2O(g) → CH3C(O)NCH2* + 6 H2(g)", "rev-vdW-DF2": 2.02, "r²SCAN+rVV10": 2.31, "optB88-vdW": 1.96, "RPBE": 3.81, "range": "1.85 eV, 73% of their mean size (0.35 eV without RPBE)", "signs": "agree"}, "desorption": {"about": "Whole, by detailed balance with an ideal gas, assuming that every collision sticks with no barrier, on 15 sites a nm². It may react sooner. The adsorbate's atoms vibrate harmonically on a rigid slab, with imaginary modes and those under 50 cm⁻¹ raised to that, which understates the entropy of what is loosely bound.", "°C": [200, 300, 400], "rev-vdW-DF2_zero_point_change_on_adsorbing_eV": 0.05, "free_energy_of_adsorption_at_10_Pa_eV": {"rev-vdW-DF2": [-1.44, -1.14, -0.84], "r²SCAN+rVV10": [-1.78, -1.48, -1.18], "optB88-vdW": [-1.38, -1.08, -0.78], "RPBE": [-0.06, 0.25, 0.54]}, "log10_rate_constant_per_s": {"rev-vdW-DF2": [-11.4, -6.1, -2.4], "r²SCAN+rVV10": [-15.0, -9.1, -4.9], "optB88-vdW": [-10.8, -5.6, -1.9], "RPBE": [3.4, 6.1, 8.0], "range": [18.4, 15.2, 12.9], "range_without_RPBE": [4.2, 3.5, 3.0]}}, "in_rev-vdW-DF2": {"bonded": "C to 1 Ru; N to 2 Ru; O to 1 Ru", "bonds_to_the_slab_Å": {"C1–Ru(s)": [2.15], "N4–Ru(s)": [2.16, 2.16], "O10–Ru(s)": [2.15]}, "own_bonds_Å": {"C1–N4": 1.46, "N4–C5": 1.37, "C5–C6": 1.49, "C5–O10": 1.26}, "bader_charge_e": -0.64, "bader_charges_e": {"C1": 0.13, "N4": -1.11, "C5": 1.25, "C6": 0.02, "O10": -1.1}, "work_function_eV": {"clean": 5.3, "with_it": 4.36}, "d_band_centre_of_the_bonded_atoms_when_clean_eV": -1.46, "largest_move_of_a_slab_atom_Å": 0.06, "wavenumbers_cm-1": "48 126 150 156 167 242 278 291 468 540 580 590 613 826 977 1005 1019 1090 1115 1294 1347 1392 1401 1419 1490 2902 2950 2968 3004 3072", "poses_and_their_eV_above_it_on_the_structures_mesh": [["C to 1 Ru; N to 2 Ru; O to 1 Ru", 0.0], ["C to 2 Ru; H to 1 Ru; N to 2 Ru; O to 1 Ru", 0.29]], "structure_Å": "C1 0.00 0.00 2.05; H2 -0.72 0.63 2.60; H3 0.20 -0.94 2.60; N4 1.22 0.72 1.71; C5 2.13 1.22 2.59; C6 1.91 1.06 4.06; H7 0.95 1.51 4.35; H8 2.73 1.52 4.61; H9 1.85 -0.01 4.31; O10 3.16 1.83 2.17; Ru(s) -0.72 -0.41 0.06; Ru(s) 2.01 -0.37 0.01; Ru(s) 0.67 1.94 0.01; Ru(s) 3.39 1.97 0.04"}, "run_times": ["a search for a fragment's poses with the learned potential PET-MAD (74 atoms): 232 s on 16 vCPUs (AMD EPYC).", "relaxations with a learned potential, and not DFT (74 atoms): 15 s on one shared H100.", "rev-vdW-DF2 relaxation of a slab, 3 runs (64 to 74 atoms): 29 to 117 s each on 16 vCPUs (AMD EPYC).", "rev-vdW-DF2 single point on a slab, with a search for lower electronic states, 3 runs (64 to 74 atoms): 18 to 319 s each on 16 vCPUs (AMD EPYC).", "r²SCAN+rVV10 single point on a slab, with a search for lower electronic states, 2 runs (64 to 74 atoms): 115 to 143 s each on 16 vCPUs (AMD EPYC).", "optB88-vdW single point on a slab, with a search for lower electronic states, 2 runs (64 to 74 atoms): 35 to 60 s each on 16 vCPUs (AMD EPYC).", "RPBE single point on a slab, with a search for lower electronic states, 2 runs (64 to 74 atoms): 31 to 46 s each on 16 vCPUs (AMD EPYC).", "rev-vdW-DF2 force constants of an adsorbate by finite differences in the DFT code, 2 runs (74 atoms): 444 to 570 s each on 16 vCPUs (AMD EPYC)."]}